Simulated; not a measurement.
{"formula": "Ru2TaGa", "space_group": "Fm-3m", "property": "orbital make-up of the electronic states", "method": {"name": "r²SCAN, with Löwdin's projections of the states", "program": "our DFT code", "known_error": "In our tests on 61 crystals, our DFT code and VASP agreed within 0.05 eV on a centre and 1 point on a share nine times in ten, but another choice of orbitals often changes a share by 10 to 60% of itself, and typically moves a centre by 0.1 eV, or by 0.3 for an early metal's d and 0.7 for a metal's p."}, "notes": ["Our DFT code projects the states on free atoms' orbitals, made orthogonal by Löwdin's method, and our own script averages over energy, so counts and shares are approximate.", "A shell's centre is the mean energy of the middle 80% of its filled states, over all its element's atoms, and its marks are the means around their 10% and 90% points. Its count includes its share of the bonds, so a formally empty shell has one too.", "Energies are from the Fermi level, and states are counted down to −12 eV, or −17 for Ta 5d, Ga 4s and Ga 4p. A shell may have gaps between its marks, so its centre is a mean and needn't be a level. Weight in a distant band can pull a mark far out, and the centre too.", "Densities of states are of both spins, and are converged to about 5%, except beside narrow peaks and in dips. Those at the Fermi level are averaged over about 0.1 eV, so beside a steep edge they take in its tail.", "The rest of the states lies in shells that aren't named, such as most elements' outer s, or in no orbital, as between the atoms. Most metals' empty p shells aren't projected on, so their neighbours' counts and shares take in part of that weight.", "These states are calculated without spin–orbit coupling, which would split Ta 5d."], "caution": "The crystal's structure or ground state is in some doubt; see the notes after the results.", "structure": {"cell": {"a": 6.15}, "sites": [["Ru", "8c", 0.25, 0.25, 0.25], ["Ta", "4a", 0, 0, 0], ["Ga", "4b", 0.5, 0.5, 0.5]], "relaxed_in": "r²SCAN", "starting_structure": "a calculated one from the Open Quantum Materials Database"}, "values": {"filled_shells": {"Ru 4d": {"electrons_per_atom": 7.4, "centre_eV": -3.34, "lower_mark_eV": -5.5, "upper_mark_eV": -1.6}, "Ta 5d": {"electrons_per_atom": 3.7, "centre_eV": -3.95, "lower_mark_eV": -6.4, "upper_mark_eV": -2.1}, "Ga 4s": {"electrons_per_atom": 1.1, "centre_eV": -8.12, "lower_mark_eV": -9.6, "upper_mark_eV": -2.6}, "Ga 4p": {"electrons_per_atom": 2.3, "centre_eV": -4.48, "lower_mark_eV": -6.6, "upper_mark_eV": -1.9}}, "states_at_the_fermi_level_per_eV_per_atom": 0.016, "mean_states_per_eV_per_atom_in_ranges_from_the_fermi_level": {"−1.5 to 0 eV": 0.24, "−0.3 to 0 eV": 0.015, "0 to 0.3 eV": 0.091, "0 to 1.5 eV": 0.81}, "shares_at_the_fermi_level_percent": {"Ta 5d": 66, "Ru 4d": 28, "Ga 4p": 1, "the rest": 4}, "states_at_the_fermi_level_per_eV_per_atom_of_its_element": {"Ru 4d": 0.009, "Ta 5d": 0.042, "Ga 4s": 0.0, "Ga 4p": 0.001}}, "ground_state": {"method": "r²SCAN", "program": "our DFT code", "energy_above_hull_meV_per_atom": 0, "magnetic_order": "none"}, "notes_on_the_results": {"notes": ["Within 1.5 eV of the Fermi level the density of states, per eV and atom and averaged over about 0.1 eV, is highest (1.59) at +0.95 eV. Within 1.5 eV of the Fermi level it is lowest (0.010) at −0.05 eV.", "The remaining notes are on the crystal's structure and ground state.", "The ground state's bands, in r²SCAN, touch or overlap only slightly, and that functional can close a real gap."]}, "run_times": {"this_property": ["Our DFT code, r²SCAN single point with density of states (4 atoms, 10×10×10 k-mesh, 19×19×19 k-mesh for the density of states): 11 s on 4 vCPUs (AMD EPYC)."]}}